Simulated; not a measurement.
{"formula": "BiTaO4", "space_group": "C2/c", "property": "Bader charges", "method": {"name": "r²SCAN, with Bader's analysis of the density", "program": "our DFT code", "known_error": "In our tests on over 100 crystals, our DFT code's and VASP's mean charges of an element differed by 0.01 e in the median, and by about 0.3 e at most, in perchlorates, where our DFT code's match a calculation with all the electrons."}, "notes": ["A Bader charge is not an oxidation state: in a salt it's usually smaller, and in an alloy it also counts how the atoms share the space.", "Our own script averages the atoms' charges, and gives any maximum of the density on a bond between two like atoms of a non-metal or metalloid to those atoms.", "The values leave out spin–orbit coupling.", "The remaining notes are on the crystal's structure and ground state.", "With spin–orbit coupling a gap in r²SCAN is usually too narrow, so it needn't be nearer the real one than the gap without."], "caution": "The crystal's structure or ground state is in some doubt; see the notes after the results.", "structure": {"cell": {"a": 5.988, "b": 12.754, "c": 5.337, "beta": 112.09}, "sites": [["Bi", "4e", 0, 0.1723, 0.25], ["Ta", "4e", 0, 0.4326, 0.25], ["O", "8f", 0.1891, 0.455, 0.6452], ["O", "8f", 0.2325, 0.3229, 0.2786]], "relaxed_in": "r²SCAN", "starting_structure": "a calculated one from the Alexandria database"}, "values": {"mean_charges_e": {"Bi": 2.07, "Ta": 2.98, "O": -1.26}, "mean_basin_volumes_Å3": {"Bi": 19.8, "Ta": 9.3, "O": 16.3}}, "ground_state": {"method": "r²SCAN", "program": "our DFT code", "energy_above_hull_meV_per_atom": 147, "magnetic_order": "none"}, "notes_on_the_results": {"notes": ["The remaining notes are on the crystal's structure and ground state.", "The crystal lies 147 meV per atom above another structure of this formula, a measured one (COD 1532721) in space group Pnna.", "Without spin–orbit coupling, a wide gap in r²SCAN of an oxide of Bi is typically within about 10% of the measured edge of absorption."]}, "run_times": {"this_property": ["Our DFT code, r²SCAN single point with Bader charges (12 atoms, 240 k-points): 21 s on 4 vCPUs (AMD EPYC)."]}}